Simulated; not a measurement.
{"formula": "Mg2GeO4", "space_group": "Pnma", "property": "lattice thermal conductivity", "of": {"temperature_K": 600}, "method": {"name": "the phonons' Boltzmann equation with three-phonon, four-phonon and isotope scattering, and wave-like tunnelling between branches, on forces from r²SCAN", "program": "The DFT code, phono3py 4.13 and FourPhonon 1.3, with our own scripts for the force constants", "known_error": "In our test of r²SCAN near 300 K on 44 crystals that are bonded in three dimensions, it lay typically 13% above single crystals' measured values and 50% above polycrystals', and one in ten was off by a factor of 2."}, "notes": ["The crystal is taken as perfectly ordered, and any mixing of its elements on one kind of site, as in a solid solution, would usually lower the conductivity, and greatly if their masses differ widely.", "The conductivity is a mean over directions, for the perfect lattice as it is at 0 K, whether or not that survives to this temperature.", "The force constants were fitted to the forces in 50 randomly displaced supercells, with Born charges found by perturbation theory with r²SCAN.", "The strongest bonds set the cubic forces' share, which says little of a loosely held atom.", "The carriers' medians are weighted by the heat that each mode carries, and that of the free path needn't be the product of the other two. These medians follow whichever modes still carry the heat, so more scattering can raise them.", "Branches are counted from the lowest at each wavevector.", "The phonons' mesh has 189 wavevectors, and a listed mode's share of the heat is that of all its equivalent wavevectors together. The modes nearest Γ also stand for the longer waves that the mesh misses, so their shares, and those of the lowest frequencies, depend on the mesh.", "Tunnelling between branches is in the conductivity, and is left out of the shares of the heat and of the medians.", "The grains' walls are taken to scatter every phonon. The values by axis within one grain have the bulk crystal's tunnelling.", "An element's sites are numbered in the order in which the structure lists them.", "Wavevectors q are in the reciprocal axes of the conventional cell.", "The remaining notes are on the crystal's structure and ground state.", "A real form can lie above another if it is made at high pressure or temperature. DFT can also misrank two forms, as r²SCAN puts rutile above anatase, and hcp Co above bcc.", "The gap in r²SCAN is typically 20 to 30% too narrow, by our tests."], "structure": {"cell": {"a": 10.292, "b": 6.023, "c": 4.913}, "sites": [["Mg", "4a", 0, 0, 0], ["Mg", "4c", 0.2243, 0.25, 0.4928], ["Ge", "4c", 0.4053, 0.25, 0.9356], ["O", "4c", 0.06, 0.25, 0.7292], ["O", "4c", 0.4082, 0.25, 0.2883], ["O", "8d", 0.1647, 0.521, 0.2661]], "relaxed_in": "r²SCAN", "starting_structure": "a calculated one from the Materials Project"}, "values": {"conductivity_W_per_m_K": 3.9, "conductivity_by_axis_W_per_m_K": {"a": 2.6, "b": 4.5, "c": 4.7}, "isotopically_pure_conductivity_W_per_m_K": 4.0, "conductivity_in_100_nm_grains_W_per_m_K": 3.3, "conductivity_by_axis_within_one_100_nm_grain_W_per_m_K": {"a": 2.2, "b": 3.9, "c": 3.9}, "frequency_below_which_heat_is_carried_in_100_nm_grains_cm-1": {"50%": 100, "90%": 248}, "percent_of_heat_by_the_lowest_three_branches_in_100_nm_grains": 56, "lattice_thermal_diffusivity_mm2_per_s": 1.1, "isochoric_heat_capacity_MJ_per_m3_K": 3.47, "heat_carriers": {"median_free_path_nm": 13, "median_speed_km_per_s": 4.0, "median_lifetime_ps": 3.0, "percent_of_heat_capacity_that_carries_half_the_heat": 0.8}, "frequency_below_which_heat_is_carried_cm-1": {"50%": 88, "90%": 204}, "percent_of_heat_by_frequency_cm-1": {"0 to 100": 58, "100 to 150": 23, "150 to 200": 8, "200 to 250": 2, "250 to 300": 2, "300 to 350": 2, "over 350": 5}, "percent_of_heat_by_branch": {"1": 18, "2": 28, "3": 16, "4": 10, "5": 5, "6": 2, "7 to 84": 21}, "modes_that_carry_the_most_heat": [{"branch": 2, "at": "q = (0, 1/7, 1/9)", "equivalent_wavevectors": 4, "frequency_cm-1": 53, "speed_km_per_s": 4.8, "lifetime_ps": 18, "percent_of_heat": 5.1}, {"branch": 3, "at": "q = (0, 0, 1/9)", "equivalent_wavevectors": 2, "frequency_cm-1": 67, "speed_km_per_s": 8.7, "lifetime_ps": 9.0, "percent_of_heat": 4.4}, {"branch": 2, "at": "q = (1/3, 0, 1/9)", "equivalent_wavevectors": 4, "frequency_cm-1": 61, "speed_km_per_s": 4.4, "lifetime_ps": 12, "percent_of_heat": 3.7}, {"branch": 3, "at": "q = (0, 1/7, 0)", "equivalent_wavevectors": 2, "frequency_cm-1": 58, "speed_km_per_s": 7.1, "lifetime_ps": 10.0, "percent_of_heat": 3.4}, {"branch": 3, "at": "q = (0, 1/7, 1/9)", "equivalent_wavevectors": 4, "frequency_cm-1": 82, "speed_km_per_s": 7.4, "lifetime_ps": 3.9, "percent_of_heat": 2.6}, {"branch": 4, "at": "q = (1/3, 0, 0)", "equivalent_wavevectors": 2, "frequency_cm-1": 73, "speed_km_per_s": 6.4, "lifetime_ps": 5.4, "percent_of_heat": 2.4}, {"branch": 1, "at": "q = (1/3, 1/7, 1/9)", "equivalent_wavevectors": 8, "frequency_cm-1": 63, "speed_km_per_s": 4.0, "lifetime_ps": 5.6, "percent_of_heat": 2.3}, {"branch": 2, "at": "q = (1/3, 1/7, 1/9)", "equivalent_wavevectors": 8, "frequency_cm-1": 69, "speed_km_per_s": 4.2, "lifetime_ps": 5.1, "percent_of_heat": 2.3}], "heat_capacity_weighted_anharmonic_linewidth_percent_of_frequency": 3.6, "cubic_forces_at_classical_thermal_displacements_percent_of_harmonic": 21, "four_phonon_percent_of_heat_carrying_phonons_scattering": 11, "tunnelling_percent_of_conductivity": 17}, "ground_state": {"method": "r²SCAN", "program": "dft", "energy_above_hull_meV_per_atom": 18, "magnetic_order": "none"}, "notes_on_the_results": {"notes": ["The conductivity would be 12% higher without four-phonon scattering, and unchanged in the relaxation-time approximation.", "Our own correction for the longest sound waves, which phono3py's mesh samples poorly, gives 13% of the conductivity.", "Tunnelling isn't calculated again for the mean values without four-phonon scattering, with one isotope of each element and in grains, but is held at 0.66 W/(m K).", "By the fitted force constants, the lowest optical mode at Γ is 79 cm⁻¹, moving the atoms mostly along b, with 47% of its kinetic energy on Ge, 29% on O (17% on O3) and 24% on Mg (15% on Mg1); and the lowest mode of the waves that double the cell, at q = (1/2, 0, 0), is 56 cm⁻¹, moving the atoms mostly along b, with 43% of its kinetic energy on Ge, 33% on O (17% on O3) and 25% on Mg (14% on Mg1 and 11% on Mg2).", "A separate calculation of its harmonic spectrum, by frozen waves, found no imaginary mode at its own wavevectors.", "The remaining notes are on the crystal's structure and ground state.", "The crystal lies 18 meV per atom above another structure of this formula, a measured one (COD 9010486) in space group Fd-3m."]}, "run_times": {"this_property": ["Drawing of randomly displaced supercells: 2 s on 4 vCPUs (AMD EPYC).", "r²SCAN single point, 54 runs: from 7 s (112 atoms, 2 k-points) to 28 s (140 atoms, 6 k-points) on 16 vCPUs (AMD EPYC), summing to 14 min.", "r²SCAN DFPT permittivity and Born charges with their ground state (28 atoms, 36 k-points, further k-points of its own for the field's response): 15 s on 16 vCPUs (AMD EPYC).", "phono3py and FourPhonon, phonon Boltzmann transport with three-phonon scattering and randomly sampled four-phonon processes, after a fit of force constants to given forces (28 atoms, 189 three-phonon q-points): 5.7 min on 16 vCPUs (AMD EPYC).", "Together these used 5.4 vCPU-hours."]}}